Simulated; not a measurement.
{"formula": "HoCuS2", "space_group": "Pnma", "property": "band gap under pressure", "method": {"name": "r²SCAN, from cells of slightly less and more volume with the shape and atoms relaxed, at 0 K", "program": "our DFT code", "known_error": "In our tests of r²SCAN on nine mostly stiff crystals without moments, the gap's dE/d ln V was on average 1.0 eV from the measured one and its dE/dP 7 meV per GPa, though a soft crystal's error per GPa can be many times that; none of those tests used our PAW files with 4f in the core."}, "notes": ["With 4f held in the core, the band edges are those of the other electrons, and the real crystal may have a 4f level between them.", "The remaining notes are on the crystal's structure and ground state.", "Ho is calculated as trivalent, with its 4f electrons held in the core, so their moment and levels are left out. Its PAW file is pslibrary's, regenerated with an added f projector that was set by agreement with VASP.", "r²SCAN puts Cu's and Ag's filled d levels too high, so such a compound's gap is typically 0.6 to 1.1 eV too narrow, and can close."], "caution": "Some of these results are doubtful; see the notes after them.", "values": {"gap_slope_with_pressure_meV_per_GPa": -16.2, "gap_slope_with_log_volume_eV": 1.29, "least_direct_gap_slope_with_log_volume_eV": 0.46, "hydrostatic_bulk_modulus_GPa": 79.6}, "structure": {"cell": {"a": 13.345, "b": 3.925, "c": 6.225}, "sites": [["Ho", "4c", 0.1341, 0.25, 0.0007], ["Cu", "4c", 0.4562, 0.25, 0.1228], ["S", "4c", 0.2964, 0.25, 0.258], ["S", "4c", 0.4605, 0.25, 0.7453]], "relaxed_in": "r²SCAN", "starting_structure": "a calculated one from the Materials Project"}, "ground_state": {"method": "r²SCAN", "program": "our DFT code", "energy_above_hull_meV_per_atom": 0, "band_gap_eV": 1.88, "magnetic_order_without_4f_moments": "none"}, "notes_on_the_results": {"notes": ["With 2% less and more volume (steps of 0.02 in ln V), and the shape and atoms relaxed, the pressure changes by +1.66 and −1.53 GPa, which is a bulk modulus of 79.6 GPa. Each 1% of volume changes a by 0.39%, b by 0.34% and c by 0.26%.", "The r²SCAN gap changes by −27 meV when squeezed and by +24 meV when stretched, so dE/d ln V is 1.29 eV and dE/dP is −16.2 meV per GPa.", "The least direct gap changes by −10 meV when squeezed and by +9 meV when stretched, so its dE/d ln V is 0.46 eV and its dE/dP is −5.8 meV per GPa.", "A slope of under 1 eV in the volume is within the method's error, so even its sign is unsure.", "The remaining notes are on the crystal's structure and ground state.", "The crystal's relaxation began in space group P2_12_12_1 with 16 atoms in the primitive cell, and ended within 0.03 Å of the higher symmetry of space group Pnma."]}, "run_times": {"this_property": ["Our DFT code, r²SCAN relaxation in a fixed cell, 6 runs (16 atoms, 112 k-points): from 14 s (2 steps) to 44 s (4 steps) on 16 vCPUs (Intel Xeon), summing to 2.7 min.", "Our DFT code, r²SCAN single point with band energies, 3 runs (16 atoms, 30 k-points, bands at 23 k-points): 18 to 19 s each on 4 vCPUs (Intel Xeon), summing to 56 s.", "Together these used 46 vCPU-minutes."]}}